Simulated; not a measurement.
{"formula": "Bi6CrO12", "space_group": "R-3", "property": "magnetic ground state among collinear orders", "method": {"name": "r²SCAN", "program": "dft", "known_error": "On insulators without a U in our tests, it told rightly whether a magnet has a net moment or is an antiferromagnet in 124 of 135, missed measured ordered moments by 0.4 μB on average, and gave an order to 9 of 22 that really have none. Its competing phases and elements may have used any of our builds. Put on one zero, their energies agreed within 0.13 meV per atom in nine of ten, but about one magnetic run in fifty ended in another state."}, "notes": ["The values leave out spin–orbit coupling."], "values": {"magnetic_order": "none", "kind_of_order_is_decided_in_this_method": true, "net_moment_μB_per_formula_unit": 0.0}, "structure": {"cell": {"a": 10.224, "c": 9.238}, "sites": [["Bi", "18f", 0.05, 0.244, 0.6621], ["Cr", "3a", 0, 0, 0], ["O", "18f", 0.0412, 0.2043, 0.3882], ["O", "18f", 0.0413, 0.1669, 0.8878]], "relaxed_in": "r²SCAN", "starting_structure": "a calculated one from the Alexandria database"}, "ground_state": {"method": "r²SCAN", "program": "dft", "energy_above_hull_meV_per_atom": 141}, "notes_on_the_results": {"notes": ["No lower state came from starting with parallel spins.", "At its size, the gap in r²SCAN is typically 20 to 40% too narrow, by our tests, and can be under half the real one."]}}